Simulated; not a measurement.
{"formula": "Na3B3O4(OH)4", "space_group": "Cc", "property": "Pockels effect", "method": {"name": "r²SCAN perturbation theory for χ⁽²⁾, the Raman tensors, the Born charges and the vibrations at Γ, in a clamped cell at 0 K and at low optical frequency", "program": "The DFT code, with our own scripts for combining those by Veithen, Gonze and Ghosez's formula", "known_error": "The error of these figures isn't known, since our tests against measurement counted no such run."}, "notes": ["The groups that contain hydrogen are held in one orientation here. In a real crystal such groups often turn or are disordered, which can average their share of the effect away.", "The remaining notes are on the crystal's structure and ground state.", "The gap in r²SCAN is typically 20 to 30% too narrow, by our tests."], "caution": "Some of these results are doubtful; see the notes after them.", "structure": {"cell": {"a": 12.804, "b": 7.696, "c": 6.932, "beta": 98.44}, "sites": [["Na", "4a", 0, 0.0122, 0], ["Na", "4a", 0.09, 0.4079, 0.4232], ["Na", "4a", 0.3447, 0.0905, 0.5342], ["H", "4a", 0.0459, 0.2728, 0.8571], ["H", "4a", 0.1473, 0.0405, 0.3159], ["H", "4a", 0.206, 0.2256, 0.8372], ["H", "4a", 0.3812, 0.2492, 0.8915], ["B", "4a", 0.1977, 0.2181, 0.1355], ["B", "4a", 0.2868, 0.4874, 0.6909], ["B", "4a", 0.3973, 0.2387, 0.1906], ["O", "4a", 0.1187, 0.1465, 0.2502], ["O", "4a", 0.1616, 0.1682, 0.9273], ["O", "4a", 0.1956, 0.4109, 0.1528], ["O", "4a", 0.2811, 0.3139, 0.7], ["O", "4a", 0.3003, 0.1469, 0.2062], ["O", "4a", 0.3846, 0.4294, 0.2186], ["O", "4a", 0.4352, 0.2119, 1.0004], ["O", "4a", 0.4769, 0.1684, 0.3455]], "relaxed_in": "r²SCAN", "starting_structure": "a measured one from the Crystallography Open Database"}, "values": {"largest_r_pm_per_V": null, "largest_n3r_pm_per_V": null, "largest_n3r_over_the_permittivity_along_the_field_pm_per_V": null}, "ground_state": {"method": "r²SCAN", "program": "dft", "energy_above_hull_meV_per_atom": 1, "magnetic_order": "none"}, "notes_on_the_results": {"notes": ["This run failed a check, so its figures are only in these notes, as calculated, and aren't given as values. Most of the result comes from the ions, and a proton lies in a short hydrogen bond. Harmonic vibrations describe such a bond poorly, since they leave out the proton's zero-point motion and tunnelling.", "The electrons' response keeps r²SCAN's own gap, which is about 5.5 eV on its k-mesh, though a mesh can miss the band edges. The cell is clamped, as above its acoustic resonances, so the part that a piezoelectric strain adds is left out.", "r in pm/V, with its electrons' and its ions' parts in brackets, and x along a, y along b and z normal to both: r₁₁ = −1.28 (−0.30, −0.99), r₆₂ = −0.58 (−0.03, −0.56), r₃₁ = −0.56 (−0.14, −0.43), r₂₁ = −0.53 (−0.03, −0.50), r₂₃ = −0.28 (−0.21, −0.06), r₃₃ = −0.25 (+0.21, −0.47), and the other independent entries are smaller.", "The largest coefficient for any polarisation of the light and direction of the field is 1.37 pm/V, for light polarised at θ = 73° from z and φ = 180° from x, and a field at θ = 82° from z and φ = 180° from x. The clamped permittivity along that field is 6.51.", "Of that coefficient, taken as positive, the electrons give +0.19 pm/V and the ions +1.18. The ions' largest parts come from the vibrations at 82 cm⁻¹ (+0.47 pm/V, with its kinetic energy 74% on Na and 24% on O) and 2892 cm⁻¹ (+0.22 pm/V, with 93% on H).", "The electrons' refractive index n at low frequency is 1.493 for light polarised at θ = 21° from z and φ = 180° from x; 1.529 along b; 1.530 at θ = 69° from z and φ = 0° from x (x lies along a, and z is normal to a and b). A field E changes the refractive index n by −n³rE/2.", "The product n³r reaches 4.79 pm/V, for about the same light and field as r.", "The ratio of n³r to the clamped permittivity along the field reaches 0.74 pm/V, for about the same light and field as r.", "A proton lies in a short hydrogen bond, which harmonic vibrations describe poorly, so the ions' part is rough."]}, "run_times": {"this_property": ["r²SCAN DFPT Raman tensors and χ⁽²⁾ with their ground state (36 atoms, 3×3×3 k-mesh, further k-points of its own for the field's response): 1.9 min on 16 vCPUs (Intel Xeon).", "r²SCAN DFPT Γ-point phonons, permittivity and Born charges with their ground state (36 atoms, 30 k-points, further k-points of its own for the field's response): 2.3 min on 16 vCPUs (Intel Xeon).", "Together these used 67 vCPU-minutes."]}}